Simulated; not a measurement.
{"formula": "ScCuSi", "space_group": "Pnma", "property": "Seebeck coefficient against doping and temperature", "of": {"carriers": "holes"}, "method": {"name": "Boltzmann equation at a constant relaxation time, on r²SCAN's bands with spin–orbit coupling", "program": "The DFT code and BoltzTraP2 26.3.1", "known_error": "In our tests on six undoped semimetals at 300 K, it had the wrong sign in four, and missed the measured coefficients by 9 to 177 μV/K. In later tests with the DFT code on ScAs and WSi₂, whose bands overlap by over 1 eV, it had the right signs, and missed their small coefficients by up to 7 μV/K. Our only test on a doped crystal whose bands overlap by over 0.1 eV in r²SCAN was Cu₃SbSe₄, which is really a semiconductor, and there it missed measured coefficients by up to 340 μV/K."}, "notes": ["BoltzTraP2 interpolated the bands from 805 k-points that symmetry leaves distinct, and misses further points near the edges by about 6 meV.", "Each mass is that of one parabolic band with as many holes and the same conductivity or Seebeck coefficient. Those are of the holes alone, and count the undoped crystal's own among them.", "The values without an axis are for grains of all orientations side by side.", "While one sign of carrier conducts, the coefficient depends on how the relaxation time changes with energy, and not on its length. The second set of values has scattering in proportion to the density of states, which in doped crystals missed measurements by more, nearly always falling short, and sometimes had the wrong sign. Among undoped semimetals it had the measured sign in CoSi, NbP, NbAs, TaAs and ScAs, but on r²SCAN's bands not in Fe₂VAl.", "Doping only moves the Fermi level in the static crystal's bands, which is crude at 10²¹ per cm³. Phonon drag and polarons are left out, and whether the crystal can be so doped or so heated isn't calculated."], "caution": "Some of these results are doubtful; see the notes after them.", "structure": {"cell": {"a": 6.554, "b": 3.972, "c": 7.164}, "sites": [["Sc", "4c", 0.0066, 0.25, 0.197], ["Cu", "4c", 0.1592, 0.25, 0.5681], ["Si", "4c", 0.2738, 0.25, 0.8938]], "relaxed_in": "r²SCAN", "starting_structure": "a calculated one from the Materials Project"}, "values": {"net_doping_per_cm3": [1e+18, 1e+19, 1e+20, 1e+21], "seebeck_coefficient_microvolt_per_K": {"300 K": [9, 9, 9, 11], "600 K": [7, 7, 9, 17], "900 K": [5, 5, 6, 17]}, "seebeck_coefficient_with_scattering_by_density_of_states_microvolt_per_K": {"300 K": [0, 0, 1, 8], "600 K": [2, 2, 3, 10], "900 K": [6, 6, 7, 12]}, "seebeck_coefficient_by_axis_microvolt_per_K": {"a": {"300 K": [4, 4, 4, 12], "600 K": [11, 11, 12, 21], "900 K": [7, 7, 9, 21]}, "b": {"300 K": [18, 18, 19, 17], "600 K": [17, 17, 18, 24], "900 K": [16, 16, 17, 26]}, "c": {"300 K": [2, 2, 2, 6], "600 K": [-3, -3, -2, 8], "900 K": [-6, -6, -5, 7]}}, "conductivity_over_relaxation_time_1e18_per_ohm_m_s": {"300 K": [88, 88, 89, 95], "600 K": [93, 93, 93, 98], "900 K": [100, 100, 100, 100]}, "conductivity_over_relaxation_time_by_axis_1e18_per_ohm_m_s": {"a": {"300 K": [47, 47, 47, 49], "600 K": [49, 49, 50, 52], "900 K": [54, 54, 54, 56]}, "b": {"300 K": [110, 110, 110, 120], "600 K": [110, 110, 110, 120], "900 K": [120, 120, 120, 130]}, "c": {"300 K": [110, 110, 110, 120], "600 K": [120, 120, 120, 120], "900 K": [130, 130, 130, 130]}}, "undoped_seebeck_coefficient_microvolt_per_K": {"300 K": 9, "600 K": 7, "900 K": 5}, "undoped_seebeck_coefficient_with_scattering_by_density_of_states_microvolt_per_K": {"300 K": 0, "600 K": 2, "900 K": 6}, "undoped_seebeck_coefficient_by_axis_microvolt_per_K": {"a": {"300 K": 4, "600 K": 11, "900 K": 7}, "b": {"300 K": 18, "600 K": 17, "900 K": 16}, "c": {"300 K": 2, "600 K": -3, "900 K": -6}}, "undoped_conductivity_over_relaxation_time_1e18_per_ohm_m_s": {"300 K": 88, "600 K": 93, "900 K": 100}, "undoped_conductivity_over_relaxation_time_by_axis_1e18_per_ohm_m_s": {"a": {"300 K": 47, "600 K": 49, "900 K": 54}, "b": {"300 K": 110, "600 K": 110, "900 K": 120}, "c": {"300 K": 110, "600 K": 120, "900 K": 130}}, "undoped_carriers_of_each_sign_per_cm3": {"300 K": 1.3e+21, "600 K": 1.4e+21, "900 K": 1.6e+21}, "fermi_level_below_the_valence_band_top_eV": {"300 K": [0.25, 0.25, 0.25, 0.3], "600 K": [0.25, 0.25, 0.25, 0.3], "900 K": [0.25, 0.25, 0.25, 0.3]}, "conductivity_mass_in_electron_masses": {"300 K": [0.78, 0.78, 0.79, 0.84], "600 K": [0.83, 0.83, 0.83, 0.88], "900 K": [0.89, 0.89, 0.89, 0.93]}, "seebeck_mass_in_electron_masses": {"300 K": [2.1, 2.1, 2.2, 2.1], "600 K": [2.0, 2.0, 2.0, 2.1], "900 K": [2.0, 2.0, 2.0, 2.0]}, "highest_power_factor_over_relaxation_time_1e10_W_per_m_K2_s": {"300 K": 1.3, "600 K": 2.8, "900 K": 3.1}, "doping_at_that_power_factor_per_cm3": {"300 K": 1e+21, "600 K": 1e+21, "900 K": 1e+21}, "seebeck_coefficient_at_that_power_factor_microvolt_per_K": {"300 K": 11, "600 K": 17, "900 K": 17}, "overlap_of_these_bands_eV": 0.51}, "ground_state": {"method": "r²SCAN", "program": "dft", "energy_above_hull_meV_per_atom": 0, "magnetic_order": "none"}, "notes_on_the_results": {"notes": ["The undoped crystal's own electrons and holes change the coefficient by 10 μV/K or more up to 10²¹ per cm³ at 300 K, up to 10²¹ at 600 K and up to 10²¹ at 900 K, and the second set's often at heavier doping and lower temperature too. Those values hang on the overlap, and on giving electrons and holes the same relaxation time. r²SCAN can close a real gap. HSE06 gives these bands no gap.", "The bands have an overlap of 0.51 eV, against an overlap of 0.51 eV without spin–orbit coupling. A narrow gap or an overlap can change much with the method, and these results with it.", "Within 0.3 eV of their top, the valence bands have maxima at Γ (one valley), at a point near k = (0, 0.12, 0) (2 valleys, 0.03 eV lower), at a point near k = (0.43, 0, 0) (2 valleys, 0.07 eV lower), at Γ (one valley, 0.16 eV lower) and further off at other points. Here k is in the reciprocal axes of the conventional cell. Valleys with a barrier of under 15 meV between them count as one.", "If the real crystal has a gap, even HSE06 may leave it too narrow or closed, since the structure was relaxed without one, which can move the bonds that set it.", "The undoped values hang on the overlap, and the coefficient above all on the assumption that electrons and holes have the same relaxation time.", "The highest power factor is sought among the dopings of 10¹⁷ to 10²¹ per cm³ that give the coefficient the carriers' own sign, and leave the Fermi level within 0.5 eV of the overlap. At 300, 600 and 900 K it is still rising at one of those limits. At 300, 600 and 900 K its coefficient is under 100 μV/K in size, so the carriers' own conduction of heat would leave a poor thermoelectric."]}, "run_times": {"this_property": ["r²SCAN+SOC single point with band energies, 5 runs (12 atoms, 300 k-points): from 23 s (bands at 52 k-points) to 73 s (bands at 260 k-points) on 16 vCPUs (AMD EPYC), summing to 4.0 min.", "BoltzTraP2, band interpolation and Boltzmann transport (12 atoms, 13 bands, 805 irreducible k-points): 29 s on 4 vCPUs (AMD EPYC).", "BoltzTraP2, band interpolation and search for valleys (12 atoms, 13 bands, 805 irreducible k-points): 25 s on 4 vCPUs (AMD EPYC).", "Together these used 67 vCPU-minutes."]}}